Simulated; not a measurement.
{"material": "amorphous Ti₁O₁.₄₅N₀.₃₆ on monolayer WS₂", "family": "amorphous insulators on monolayer channels", "design": {"channel": "WS2", "host": "Ti", "guest": null, "share": 0.3, "nitrogen": 0.2}, "what": "one periodic stack of amorphous Ti₁O₁.₄₅N₀.₃₆ and monolayer WS₂, with two interfaces", "formula": "Ti42W12H8N16O64S24", "method": "A stack is periodic, with one perfect trigonal prismatic sheet of 12 formula units between the two faces of a film of the insulator. The film was melted and quenched alone by the learned potential PET-MAD, with every mass set to 25 u, and four hydrogens on each face, which extra anions balance (two H₂O in an oxide). Restraints kept it within 21 Å, the anions apart, and each hydrogen on an anion near its face. That potential, with D3's dispersion, laid the sheet on the film and set the stack's height. Then r²SCAN+rVV10 relaxed its atoms for up to about eight steps at Γ, and r²SCAN at one other k-point lined up the sheet and the film's middle by the potentials at their atoms. The insulator's edges are medians over 6 cells of the glass alone, which PET-MAD quenched and r²SCAN relaxed. They are from PBE0 with 1/ε∞ of exact exchange, in one snapshot of PET-MAD's zero-point and 300 K vibrations. The sheet is cut from the 2H crystal, as r²SCAN+rVV10 relaxes that. Its edges are the free sheet's in HSE06, each moved as spin–orbit coupling moves r²SCAN's. The code is our DFT code, but for the crystal, the spin–orbit shifts and the glass's ε∞, which are VASP's.", "check_against_measurements": {"summary": "This method failed its check, against 20 barriers for holes by photoemission on MoS₂ and WS₂ of one or more layers. A change of insulator was 1.31 eV off (root mean square), where 0.5 was allowed and predicting no change gives 1.28. The values were 1.0 eV off, and the worst, one each of TiO₂ and ZnO, 2.5 eV. Three changes of channel on silica were 0.95 eV off, against 0.57. Six conduction edges by internal photoemission were from 0.4 eV too low to 1.4 eV too high. These figures are from before hydrogen was tethered to the anions in the melt. The channel's gap, which the barrier for electrons subtracts, is unchecked, as are the density, the permittivity and the bonds.", "properties": {}}, "caveats": ["The barriers rest on the dipoles of the film's faces, which the potential and the assumed amount of hydrogen set, and the standard errors leave that out. The potential feels no long-range field, and nothing keeps a film unpolarised. So a stack's barriers are for the film's middle, between faces whose own can differ by 2 eV. An insulator that is grown on a sheet may meet it quite differently, and its screening of the sheet's gap isn't included.", "A stack has a gap if r²SCAN gives it over 0.3 eV at its one k-point. The others are averaged in, and the mean is unsound if they are the majority.", "By our own rule, a cell is partly crystallised if its cations' strongest Bragg peak is over half a perfect crystal's. Glassy ones have 0.15 to 0.4 of it, and some lie between.", "The hybrid's gaps of these glasses can miss those of real films by about 2 eV either way. Silica's is 9.9 eV against a measured 8.9 (Afanas'ev and Stesmans, 2000).", "The quick quench leaves defects in some films, such as molecules of water, or silicon with under four anions."], "this_stack": {"electron_barrier_ev": -0.218, "hole_barrier_ev": 1.565, "r2scan_gap_at_one_k_point_ev": 1.511}, "mean_of_all_stacks": {"electron_barrier_ev": -0.058, "hole_barrier_ev": 1.405, "percent_with_a_gap": 100.0}, "partly_crystallised": false, "strongest_bragg_peak_of_the_cations": 0.252, "closest_pair_across_without_hydrogen": {"atoms": "S–N", "angstrom": 3.15}, "hydrogens_on_no_anion": 0, "oxygens_with_two_or_more_hydrogens": 1, "quench_ps": 14.4, "structure_from_learned_potential": {"lattice_angstrom": [[10.97, 0.0, 0.0], [-5.485, 9.5, 0.0], [0.0, 0.0, 25.321]], "sites_fractional": [["W", 0.1847, 0.693, 0.0639], ["S", 0.8516, 0.359, 0.0021], ["S", 0.8515, 0.3598, 0.1247], ["W", 0.3507, 0.0255, 0.0637], ["S", 0.0181, 0.6932, 0.002], ["S", 0.018, 0.6929, 0.125], ["W", 0.1845, 0.1926, 0.0645], ["S", 0.8515, 0.86, 0.0023], ["S", 0.8516, 0.8592, 0.126], ["W", 0.3519, 0.526, 0.0646], ["S", 0.0179, 0.1923, 0.0028], ["S", 0.0177, 0.1928, 0.1262], ["W", 0.5178, 0.859, 0.0642], ["S", 0.1848, 0.5257, 0.003], ["S", 0.1843, 0.5262, 0.1258], ["W", 0.5181, 0.3601, 0.0636], ["S", 0.1844, 0.0267, 0.0024], ["S", 0.1849, 0.0258, 0.1257], ["W", 0.6846, 0.6936, 0.0639], ["S", 0.3507, 0.3589, 0.003], ["S", 0.3519, 0.3593, 0.1262], ["W", 0.8506, 0.0255, 0.0645], ["S", 0.5171, 0.6919, 0.0025], ["S", 0.5182, 0.6929, 0.1261], ["W", 0.6842, 0.1922, 0.0635], ["S", 0.3516, 0.8594, 0.0022], ["S", 0.3508, 0.8597, 0.1256], ["W", 0.8515, 0.5266, 0.0635], ["S", 0.5174, 0.1925, 0.0019], ["S", 0.5173, 0.193, 0.1243], ["W", 0.0177, 0.8595, 0.0639], ["S", 0.6847, 0.5268, 0.002], ["S", 0.6854, 0.5275, 0.1251], ["W", 0.0181, 0.3588, 0.0641], ["S", 0.6845, 0.0254, 0.0024], ["S", 0.6837, 0.0271, 0.1259], ["N", 0.5587, 0.5311, 0.375], ["N", 0.5703, 0.9637, 0.7526], ["O", 0.288, 0.0925, 0.6298], ["Ti", 0.3203, 0.8902, 0.4998], ["N", 0.5662, 0.7315, 0.4544], ["N", 0.5493, 0.4538, 0.4848], ["O", 0.336, 0.033, 0.4471], ["O", 0.8916, 0.7416, 0.7239], ["Ti", 0.5327, 0.821, 0.401], ["O", 0.378, 0.6442, 0.7734], ["N", 0.7161, 0.6737, 0.6177], ["O", 0.1169, 0.8388, 0.3576], ["Ti", 0.6392, 0.0405, 0.6813], ["O", 0.0673, 0.846, 0.4658], ["N", 0.8845, 0.5513, 0.6608], ["Ti", 0.0962, 0.9214, 0.5978], ["Ti", 0.6325, 0.5581, 0.5587], ["O", 0.2478, 0.8097, 0.7352], ["O", 0.5973, 0.249, 0.8002], ["O", 0.1352, 0.5311, 0.711], ["O", 0.0399, 0.1193, 0.8747], ["Ti", 0.6637, 0.6219, 0.4395], ["Ti", 0.3542, 0.3826, 0.4749], ["Ti", 0.9624, 0.5694, 0.5888], ["O", 0.8063, 0.5352, 0.4406], ["N", 0.6421, 0.156, 0.618], ["Ti", 0.9874, 0.1612, 0.8131], ["Ti", 0.8538, 0.1735, 0.4464], ["O", 0.8427, 0.7754, 0.4122], ["O", 0.9154, 0.1257, 0.3779], ["Ti", 0.2486, 0.0099, 0.3194], ["O", 0.9874, 0.9727, 0.5445], ["Ti", 0.7675, 0.5282, 0.2733], ["O", 0.6552, 0.7164, 0.7062], ["Ti", 0.8905, 0.8879, 0.4761], ["O", 0.6493, 0.8451, 0.3372], ["O", 0.8722, 0.3266, 0.4029], ["Ti", 0.2291, 0.5257, 0.6516], ["Ti", 0.4816, 0.3314, 0.3728], ["N", 0.7545, 0.218, 0.7142], ["Ti", 0.3043, 0.9803, 0.6886], ["O", 0.3968, 0.6674, 0.3614], ["O", 0.9693, 0.9593, 0.6441], ["O", 0.4772, 0.9287, 0.5338], ["O", 0.68, 0.6303, 0.2722], ["Ti", 0.6585, 0.0775, 0.5581], ["O", 0.7419, 0.9463, 0.6652], ["O", 0.488, 0.3886, 0.5937], ["Ti", 0.7384, 0.5925, 0.6848], ["O", 0.0049, 0.492, 0.5247], ["N", 0.9443, 0.003, 0.7669], ["O", 0.7, 0.1535, 0.3031], ["O", 0.7478, 0.4725, 0.5507], ["O", 0.9382, 0.6419, 0.2415], ["O", 0.0884, 0.6166, 0.4199], ["Ti", 0.1261, 0.5246, 0.4697], ["O", 0.4396, 0.9453, 0.6666], ["Ti", 0.4064, 0.791, 0.7324], ["N", 0.626, 0.395, 0.6961], ["Ti", 0.1159, 0.1895, 0.3773], ["Ti", 0.5735, 0.2078, 0.2778], ["Ti", 0.387, 0.2113, 0.5754], ["O", 0.5175, 0.2016, 0.5309], ["Ti", 0.5593, 0.6449, 0.3171], ["N", 0.6779, 0.3609, 0.2313], ["O", 0.742, 0.2101, 0.4991], ["O", 0.8284, 0.1702, 0.8238], ["O", 0.0538, 0.0567, 0.4388], ["O", 0.2388, 0.3953, 0.8981], ["Ti", 0.9955, 0.7234, 0.412], ["O", 0.8598, 0.0398, 0.2692], ["O", 0.9025, 0.5882, 0.3395], ["Ti", 0.6566, 0.3463, 0.4942], ["N", 0.3927, 0.5399, 0.2752], ["O", 0.1567, 0.3949, 0.5934], ["O", 0.2427, 0.9861, 0.5397], ["Ti", 0.3003, 0.4528, 0.7589], ["Ti", 0.0784, 0.6594, 0.688], ["O", 0.7602, 0.7193, 0.5091], ["Ti", 0.5011, 0.2978, 0.7535], ["O", 0.2679, 0.2293, 0.5232], ["O", 0.4673, 0.0704, 0.2317], ["Ti", 0.5949, 0.7438, 0.6363], ["O", 0.8117, 0.9994, 0.4763], ["Ti", 0.682, 0.1469, 0.7829], ["N", 0.1352, 0.6299, 0.6228], ["O", 0.1612, 0.3654, 0.3524], ["O", 0.2491, 0.7012, 0.5101], ["Ti", 0.787, 0.4175, 0.3847], ["O", 0.0226, 0.2991, 0.48], ["O", 0.4047, 0.2169, 0.3121], ["Ti", 0.2565, 0.5363, 0.3205], ["Ti", 0.9965, 0.3297, 0.5594], ["O", 0.1357, 0.3308, 0.794], ["O", 0.4272, 0.4005, 0.78], ["Ti", 0.8553, 0.881, 0.7103], ["O", 0.6613, 0.3802, 0.3265], ["O", 0.6609, 0.8922, 0.5773], ["O", 0.358, 0.1229, 0.7345], ["O", 0.2877, 0.4165, 0.6898], ["O", 0.8949, 0.3657, 0.6071], ["O", 0.1254, 0.8504, 0.6618], ["O", 0.655, 0.035, 0.4013], ["O", 0.002, 0.7508, 0.5715], ["O", 0.1568, 0.6119, 0.2904], ["O", 0.4108, 0.865, 0.4353], ["O", 0.413, 0.6938, 0.6646], ["O", 0.8694, 0.1367, 0.575], ["Ti", 0.2033, 0.0709, 0.4744], ["N", 0.3001, 0.5191, 0.475], ["Ti", 0.5001, 0.0649, 0.4066], ["O", 0.4198, 0.0143, 0.3443], ["Ti", 0.7499, 0.3345, 0.661], ["O", 0.1322, 0.0873, 0.3274], ["Ti", 0.4285, 0.6906, 0.5091], ["Ti", 0.0695, 0.711, 0.2928], ["O", 0.1944, 0.8969, 0.264], ["N", 0.3028, 0.2557, 0.4175], ["N", 0.592, 0.2704, 0.4165], ["O", 0.4859, 0.6278, 0.5657], ["Ti", 0.853, 0.9712, 0.5916], ["Ti", 0.769, 0.0463, 0.3272], ["H", 0.881, 0.0849, 0.2353], ["H", 0.6928, 0.3513, 0.1925], ["H", 0.3741, 0.9898, 0.2274], ["H", 0.3908, 0.4865, 0.2422], ["H", 0.2228, 0.4584, 0.9196], ["H", 0.211, 0.404, 0.8625], ["H", 0.1118, 0.2001, 0.8943], ["H", 0.0057, 0.9648, 0.7821]]}, "structure_after_r2scan": {"lattice_angstrom": [[10.97, 0.0, 0.0], [-5.485, 9.5, 0.0], [0.0, 0.0, 25.321]], "sites_fractional": [["W", 0.2118, 0.7246, 0.0608], ["S", 0.8793, 0.3913, 0.999], ["S", 0.8794, 0.3914, 0.1226], ["W", 0.3781, 0.0572, 0.0605], ["S", 0.0452, 0.7248, 0.9989], ["S", 0.0458, 0.725, 0.1228], ["W", 0.2123, 0.2245, 0.0614], ["S", 0.8784, 0.8914, 0.9991], ["S", 0.879, 0.8912, 0.1233], ["W", 0.3793, 0.5579, 0.0615], ["S", 0.0454, 0.2242, 0.9996], ["S", 0.0455, 0.2243, 0.1234], ["W", 0.5454, 0.8911, 0.0611], ["S", 0.2124, 0.5578, 0.9996], ["S", 0.2121, 0.5582, 0.1232], ["W", 0.5458, 0.3914, 0.061], ["S", 0.2114, 0.0582, 0.9989], ["S", 0.2123, 0.0573, 0.1231], ["W", 0.7123, 0.7248, 0.0612], ["S", 0.3791, 0.3911, 0.9995], ["S", 0.3795, 0.3912, 0.1235], ["W", 0.8786, 0.0577, 0.0613], ["S", 0.5454, 0.7243, 0.9993], ["S", 0.5458, 0.7249, 0.1234], ["W", 0.712, 0.2243, 0.0607], ["S", 0.3789, 0.8907, 0.9988], ["S", 0.3778, 0.8906, 0.1226], ["W", 0.8791, 0.5583, 0.0609], ["S", 0.5454, 0.2247, 0.9986], ["S", 0.5437, 0.2231, 0.1218], ["W", 0.0453, 0.8913, 0.061], ["S", 0.7123, 0.5584, 0.9991], ["S", 0.7125, 0.5584, 0.1231], ["W", 0.0457, 0.3909, 0.0612], ["S", 0.7122, 0.0575, 0.999], ["S", 0.7118, 0.0582, 0.1232], ["N", 0.5539, 0.5162, 0.3744], ["N", 0.5584, 0.9557, 0.7546], ["O", 0.2795, 0.0843, 0.6301], ["Ti", 0.3028, 0.8734, 0.5053], ["N", 0.5627, 0.7161, 0.4502], ["N", 0.5442, 0.4431, 0.4843], ["O", 0.3369, 0.0199, 0.4527], ["O", 0.8727, 0.7368, 0.7258], ["Ti", 0.5248, 0.8109, 0.4007], ["O", 0.367, 0.6358, 0.773], ["N", 0.7039, 0.6686, 0.6171], ["O", 0.1135, 0.8249, 0.358], ["Ti", 0.6265, 0.0349, 0.6833], ["O", 0.0671, 0.8348, 0.4665], ["N", 0.8725, 0.5497, 0.6611], ["Ti", 0.0854, 0.9201, 0.6006], ["Ti", 0.6185, 0.5521, 0.5592], ["O", 0.238, 0.8036, 0.7357], ["O", 0.5804, 0.2363, 0.8047], ["O", 0.1203, 0.5242, 0.7126], ["O", 0.036, 0.1189, 0.8753], ["Ti", 0.6594, 0.6102, 0.4384], ["Ti", 0.3501, 0.3703, 0.4713], ["Ti", 0.9489, 0.5653, 0.5891], ["O", 0.7983, 0.5182, 0.4413], ["N", 0.6349, 0.157, 0.6227], ["Ti", 0.9747, 0.1552, 0.8147], ["Ti", 0.8473, 0.1628, 0.4476], ["O", 0.8409, 0.7625, 0.413], ["O", 0.9091, 0.1115, 0.3789], ["Ti", 0.2505, 0.9969, 0.3199], ["O", 0.9728, 0.9628, 0.5459], ["Ti", 0.7692, 0.524, 0.2736], ["O", 0.6391, 0.7096, 0.7049], ["Ti", 0.8838, 0.8767, 0.4777], ["O", 0.6406, 0.8336, 0.3369], ["O", 0.8635, 0.3114, 0.402], ["Ti", 0.2148, 0.517, 0.6536], ["Ti", 0.4762, 0.3167, 0.3704], ["N", 0.7432, 0.2112, 0.7184], ["Ti", 0.2935, 0.9727, 0.69], ["O", 0.3888, 0.6533, 0.3611], ["O", 0.9569, 0.9592, 0.6447], ["O", 0.4525, 0.9298, 0.5444], ["O", 0.677, 0.6225, 0.2728], ["Ti", 0.6377, 0.0794, 0.5599], ["O", 0.7259, 0.9385, 0.6649], ["O", 0.4789, 0.3811, 0.5937], ["Ti", 0.7237, 0.59, 0.686], ["O", 0.9908, 0.4817, 0.5268], ["N", 0.9268, 0.9955, 0.7685], ["O", 0.6951, 0.1416, 0.304], ["O", 0.7418, 0.4675, 0.5515], ["O", 0.9386, 0.6398, 0.2422], ["O", 0.0794, 0.6008, 0.4214], ["Ti", 0.1149, 0.5104, 0.4721], ["O", 0.4295, 0.9354, 0.6677], ["Ti", 0.3948, 0.7827, 0.7325], ["N", 0.6183, 0.3928, 0.6998], ["Ti", 0.1078, 0.1701, 0.3765], ["Ti", 0.5779, 0.2023, 0.2749], ["Ti", 0.3814, 0.2032, 0.5754], ["O", 0.5211, 0.1975, 0.5353], ["Ti", 0.5547, 0.634, 0.3169], ["N", 0.6873, 0.3587, 0.2306], ["O", 0.7284, 0.1989, 0.497], ["O", 0.8158, 0.1636, 0.8271], ["O", 0.0495, 0.0453, 0.4395], ["O", 0.242, 0.4089, 0.8916], ["Ti", 0.992, 0.713, 0.4124], ["O", 0.8605, 0.0303, 0.2715], ["O", 0.8989, 0.577, 0.3398], ["Ti", 0.658, 0.3461, 0.495], ["N", 0.3878, 0.5238, 0.2761], ["O", 0.1498, 0.3889, 0.5948], ["O", 0.2307, 0.9824, 0.5411], ["Ti", 0.2901, 0.4435, 0.7614], ["Ti", 0.0666, 0.6525, 0.6885], ["O", 0.7522, 0.7083, 0.5091], ["Ti", 0.4921, 0.2899, 0.7564], ["O", 0.2658, 0.2232, 0.5214], ["O", 0.4709, 0.0608, 0.231], ["Ti", 0.5806, 0.7392, 0.6347], ["O", 0.8054, 0.9872, 0.4762], ["Ti", 0.6688, 0.1386, 0.7865], ["N", 0.1249, 0.6272, 0.6242], ["O", 0.1571, 0.349, 0.3533], ["O", 0.2398, 0.6819, 0.5132], ["Ti", 0.7811, 0.405, 0.3839], ["O", 0.0118, 0.2905, 0.4823], ["O", 0.406, 0.198, 0.3097], ["Ti", 0.2501, 0.5194, 0.3215], ["Ti", 0.9858, 0.3243, 0.5632], ["O", 0.1183, 0.3235, 0.7929], ["O", 0.4159, 0.39, 0.7827], ["Ti", 0.8425, 0.8783, 0.7101], ["O", 0.6577, 0.3702, 0.3249], ["O", 0.6454, 0.8894, 0.5769], ["O", 0.3504, 0.1171, 0.7348], ["O", 0.2767, 0.4105, 0.6923], ["O", 0.8903, 0.3618, 0.6125], ["O", 0.111, 0.8478, 0.6647], ["O", 0.6495, 0.0217, 0.4026], ["O", 0.999, 0.7484, 0.5728], ["O", 0.1468, 0.591, 0.2914], ["O", 0.4129, 0.8455, 0.4463], ["O", 0.3993, 0.6842, 0.6631], ["O", 0.8527, 0.1317, 0.5739], ["Ti", 0.2006, 0.0616, 0.4744], ["N", 0.2901, 0.5042, 0.4714], ["Ti", 0.4991, 0.0569, 0.412], ["O", 0.409, 0.9916, 0.352], ["Ti", 0.7421, 0.3307, 0.6655], ["O", 0.1301, 0.0707, 0.3269], ["Ti", 0.4169, 0.6758, 0.5031], ["Ti", 0.0693, 0.6997, 0.2937], ["O", 0.2003, 0.8823, 0.2651], ["N", 0.2991, 0.2373, 0.4158], ["N", 0.5847, 0.2599, 0.4153], ["O", 0.4811, 0.6237, 0.5622], ["Ti", 0.8371, 0.9671, 0.5914], ["Ti", 0.7641, 0.0342, 0.3279], ["H", 0.8697, 0.0593, 0.2352], ["H", 0.7134, 0.3532, 0.1926], ["H", 0.3787, 0.9815, 0.2239], ["H", 0.3844, 0.4661, 0.244], ["H", 0.2472, 0.4823, 0.9141], ["H", 0.1873, 0.4069, 0.8613], ["H", 0.1148, 0.1972, 0.8932], ["H", 0.965, 0.9415, 0.7895]]}, "definitions": "The barrier for holes is the channel's valence edge less the insulator's, and that for electrons is the insulator's conduction edge less the channel's. By our own rule, the glass's valence edge passes over one filled level for every 20 anions, which in oxides usually puts it 0.2 to 0.7 eV under the highest, and with nitrogen can put it further. Its conduction edge passes over up to as many empty levels that are spread over fewer than ten atoms.", "run_times": ["r²SCAN and HSE06 on the channel in our DFT code, 2 runs (3 to 12 atoms): 22 to 28 s each on 16 vCPUs (AMD EPYC, Intel Xeon).", "melt, quench and vibrations of the glass with PET-MAD, 6 runs (107 atoms): 2,569 to 3,257 s each on 4 vCPUs (AMD EPYC).", "r²SCAN relaxation of the glass in our DFT code, 6 runs (107 atoms): 249 to 757 s each on 16 vCPUs (AMD EPYC).", "levels of the glass in our DFT code, once with HSE06 and twice with dielectric-dependent PBE0, 6 runs (107 atoms): 299 to 1,063 s each on 16 vCPUs (AMD EPYC, Intel Xeon).", "melt and quench of the film with PET-MAD, 16 runs (130 atoms): 1,856 to 2,684 s each on 4 vCPUs (AMD EPYC).", "relaxation of the sheet on the film with PET-MAD and D3, 16 runs (166 atoms): 508 to 703 s each on 4 vCPUs (AMD EPYC).", "r²SCAN+rVV10 relaxation of the stack in our DFT code, 16 runs (166 atoms): 76 to 157 s each on 16 vCPUs (AMD EPYC, Intel Xeon)."]}